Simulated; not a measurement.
{"formula": "K4Ru2OF10", "space_group": "I4/mmm", "property": "band gap", "method": {"name": "HSE06, without phonons or spin–orbit coupling, but for the values that name the coupling", "program": "dft", "known_error": "In our tests on 13 compounds of Ru, Rh or Os without moments, to which it gave under 2.3 eV, HSE06's gap was always wider than the measured one, by 0.35 eV on average."}, "notes": ["Coordinates of k are in the reciprocal axes of the conventional cell."], "values": {"band_gap_eV": 1.95, "gap_type": "direct", "valence_top_at": "zone-boundary point k = (0.5, 0.5, 0)", "conduction_bottom_at": "zone-boundary point k = (0.5, 0.5, 0)", "least_direct_gap_eV": 1.95, "band_gap_with_spin_orbit_eV": 1.91}, "structure": {"cell": {"a": 6.034, "c": 15.235}, "sites": [["K", "4c", 0, 0.5, 0], ["K", "4d", 0, 0.5, 0.25], ["Ru", "4e", 0, 0, 0.1156], ["O", "2a", 0, 0, 0], ["F", "4e", 0, 0, 0.24], ["F", "16m", 0.2309, 0.2309, 0.1205]], "relaxed_in": "r²SCAN", "starting_structure": "a guess, made by putting other elements into another crystal's structure, and relaxing or resizing it with learned potentials"}, "ground_state": {"method": "r²SCAN", "program": "dft", "energy_above_hull_meV_per_atom": 21, "band_gap_eV": 0.81, "magnetic_order": "none"}, "notes_on_the_results": {"notes": ["The gap with spin–orbit coupling is HSE06's, less the 0.04 eV that the coupling takes from the gap in r²SCAN on this structure."]}, "run_times": {"this_property": ["HSE06 single point with band energies (17 atoms, 75 k-points, bands at 4 k-points): 25 s on 16 vCPUs (AMD EPYC).", "r²SCAN+SOC single point with band energies (17 atoms, 75 k-points, with a search for the band edges over many further k-points): 11 s on 16 vCPUs (AMD EPYC).", "Together these used 9.6 vCPU-minutes.", "Of these, the runs added for a study of the band edges with spin–orbit coupling (methods run: r²SCAN+SOC) used 2.9 vCPU-minutes.", "A calculation may also rest on runs that weren't added for it."]}}